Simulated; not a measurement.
{"formula": "CrF3", "space_group": "P4/mbm", "property": "Bader charges", "method": {"name": "r²SCAN+U (U = 1 eV on Cr), with Bader's analysis of the density", "program": "our DFT code", "known_error": "In our tests on over 100 crystals, our DFT code's and VASP's mean charges of an element differed by 0.01 e in the median, and by about 0.3 e at most, in perchlorates, where our DFT code's match a calculation with all the electrons."}, "notes": ["A Bader charge is not an oxidation state: in a salt it's usually smaller, and in an alloy it also counts how the atoms share the space.", "Our own script averages the atoms' charges, and gives any maximum of the density on a bond between two like atoms of a non-metal or metalloid to those atoms.", "The remaining notes are on the crystal's structure and ground state.", "In our tests on five chlorides and bromides, the gap in r²SCAN with a U was up to 1.5 eV too narrow. We have tested no fluoride, whose gap may be several eV too narrow.", "r²SCAN+U can choose the wrong magnetic order, or give one to a crystal that really has none."], "structure": {"cell": {"a": 5.25, "c": 3.806}, "sites": [["Cr", "2a", 0, 0, 0], ["F", "2b", 0, 0, 0.5], ["F", "4g", 0.1914, 0.6914, 0]], "relaxed_in": "r²SCAN+U (U = 1 eV on Cr)", "starting_structure": "a guess, made by putting other elements into another crystal's structure, and relaxing or resizing it with learned potentials"}, "values": {"mean_charges_e": {"Cr": 2.12, "F": -0.71}, "mean_basin_volumes_Å3": {"Cr": 7.4, "F": 14.2}}, "ground_state": {"method": "r²SCAN+U", "program": "our DFT code", "energy_above_hull_meV_per_atom": 22, "magnetic_order": "antiferromagnetic"}, "notes_on_the_results": {"notes": ["The basins leave out 5% of the cell, where the density is under 0.001 electrons per bohr³.", "The remaining notes are on the crystal's structure and ground state.", "The crystal lies 22 meV per atom above another structure of this formula, a measured one (COD 2102652) in space group R-3c."]}, "run_times": {"this_property": ["Our DFT code, r²SCAN+U single point with Bader charges (16 atoms, 245 k-points, spin-polarised): 10 s on 16 vCPUs (AMD EPYC)."]}}